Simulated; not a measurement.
{"formula": "AgPdF5", "space_group": "Immm", "property": "relaxed structure and formation energy", "method": {"name": "r²SCAN", "program": "dft", "known_error": "On oxides and halides in our tests, it missed measured formation enthalpies by 0.07 eV per atom and volumes by 1% on average. Its competing phases and elements may have used one too. Put on one zero, their energies agreed within 0.13 meV per atom in nine of ten, but about one magnetic run in fifty ended in another state."}, "notes": ["A learned potential took the relaxation's first steps, and DFT finished it. No distortion of lower symmetry was looked for, except any that an order of spins or orbitals brings, so the crystal may be unstable against one.", "The hull is built from a list of measured and predicted phases of these elements, in the same method. Most of those were relaxed by a learned potential and then loosely by DFT, which in a few left the potential's cell as it was.", "In our tests the cohesive energies of 22 transition metals missed by 0.4 eV per atom on average, and a compound carries its elements' errors in proportion.", "The states at the Fermi level are averaged over about 0.1 eV.", "A label such as F1 counts that element's sites, in the structure's order.", "The formation energy is relative to fcc Ag, fcc Pd (ferromagnetic in r²SCAN, unlike the real metal; the moments lower that metal by about 10 meV per Pd atom) and F₂ molecules.", "Our list of phases has no other structure of this formula, so none was compared.", "Without a U, r²SCAN can turn an insulating oxide or halide with moments into a metal.", "r²SCAN can give a metal moments that are too large, or that the real one lacks, and can choose the wrong order."], "caution": "Some of these results are doubtful; see the notes after them.", "structure": {"cell": {"a": 3.987, "b": 6.517, "c": 8.118}, "sites": [["Ag", "2a", 0, 0, 0], ["Pd", "2c", 0.5, 0.5, 0], ["F", "2d", 0.5, 0, 0.5], ["F", "4h", 0, 0.2971, 0.5], ["F", "4i", 0, 0, 0.2595]], "relaxed_in": "r²SCAN", "before_relaxation": {"source": "a calculated one from the Alexandria database", "space_group": "Immm", "cell": {"a": 4.042, "b": 6.642, "c": 8.251}, "sites": [["Ag", "2a", 0, 0, 0], ["Pd", "2c", 0.5, 0.5, 0], ["F", "2d", 0.5, 0, 0.5], ["F", "4h", 0, 0.2971, 0.5], ["F", "4i", 0, 0, 0.2588]]}}, "values": {"formation_energy_eV_per_atom": -1.415, "energy_above_hull_meV_per_atom": 22, "cohesive_energy_eV_per_atom": 3.04, "band_gap_eV": 0.0, "states_at_fermi_level_per_eV_per_atom": 0.25, "unenhanced_sommerfeld_coefficient_mJ_per_K2_per_mol_of_atoms": 0.59, "density_g_per_cm3": 4.87, "volume_Å3_per_atom": 15.06, "magnetic_order": "ferromagnetic", "kind_of_order_is_decided_in_this_method": false, "net_moment_μB_per_formula_unit": 0.32, "dimensions_of_bonding": 3, "is_polar": false, "nearest_neighbours_Å": {"Pd–F": 1.94, "Ag–F": 2.11}, "neighbours": {"Ag": "6 F (2 at 2.11 and 4 at 2.39 Å, the nearest two 180° apart)", "Pd": "6 F (2 at 1.94, 2 at 1.95 and 2 at 1.99 Å) [PdF₆ octahedron]", "F1": "2 Pd at 1.99 Å (180° apart)", "F2": "1 Pd at 1.94 Å and 2 Ag at 2.39 Å", "F3": "1 Pd at 1.95 Å and 1 Ag at 2.11 Å (Pd–F–Ag 180°)"}, "shortest_distances_of_other_pairs_Å": {"Ag–Pd": 3.82, "Ag–Ag": 3.99, "Pd–Pd": 3.99}, "lowest_mixture_of_other_formulas": [{"formula": "Ag2PdF6", "space_group": "P4_2/mnm", "share_of_atoms": 0.429, "formation_energy_eV_per_atom": -1.435, "structure_is_from": "OQMD"}, {"formula": "AgPdF6", "space_group": "P-1", "share_of_atoms": 0.381, "formation_energy_eV_per_atom": -1.416, "structure_is_from": "the Materials Project"}, {"formula": "PdF3", "space_group": "R-3", "share_of_atoms": 0.191, "formation_energy_eV_per_atom": -1.483, "structure_is_from": "our own calculations"}], "energy_above_that_mixture_meV_per_atom": 22}, "notes_on_the_results": {"notes": ["Through its 6 F, Ag shares edges with 2 Ag, and corners with 6 Pd. Through its 6 F, Pd shares corners with 6 Ag and 2 Pd (Pd–F–Pd 180°).", "The relaxed crystal is itself among the listed phases, one from Alexandria.", "The magnetic order is undecided, since the lowest states are too close to rank with confidence.", "Its electrons could fill whole bands, but these overlap the next by at least 0.94 eV."]}, "run_times": {"relaxation_and_ground_state": ["The learned potential PET-MAD, first guess at the structure, which DFT may not use (7 atoms): 13 s on 4 vCPUs (AMD EPYC).", "r²SCAN single point, 8 runs: from 8 s (7 atoms, 288 k-points, light settings) to 18 s (14 atoms, 144 k-points, spin-polarised, light settings) on 4 vCPUs (AMD EPYC), summing to 98 s.", "r²SCAN single point, 7 runs (spin-polarised): from 7 s (14 atoms, 144 k-points, light settings) to 23 s (14 atoms, 432 k-points) on 16 vCPUs (AMD EPYC), summing to 92 s.", "r²SCAN relaxation, 3 runs (spin-polarised): from 14 s (7 atoms, 360 k-points, 6 steps) to 24 s (14 atoms, 432 k-points, 5 steps) on 16 vCPUs (AMD EPYC), summing to 54 s.", "r²SCAN single point with band energies (7 atoms, 864 k-points, bands at 356 k-points, spin-polarised): 17 s on 16 vCPUs (AMD EPYC).", "Together these used 51 vCPU-minutes."]}}